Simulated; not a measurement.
{"formula": "AgNiCrF6", "space_group": "P-31c", "property": "relaxed structure and formation energy", "method": {"name": "r²SCAN+U (U = 2.4 eV on Ni and 1 eV on Cr)", "program": "dft", "known_error": "On oxides and halides with a U in our tests, it missed measured formation enthalpies by 0.03 eV per atom and volumes by 1% on average. Its competing phases and elements may have used any of our builds. Put on one zero, their energies agreed within 0.13 meV per atom in nine of ten, but about one magnetic run in fifty ended in another state."}, "notes": ["A learned potential took the relaxation's first steps, and DFT finished it. No distortion of lower symmetry was looked for, except any that an order of spins or orbitals brings, so the crystal may be unstable against one.", "The hull is built from a list of measured and predicted phases of these elements, in the same method. Most of those were relaxed by a learned potential and then loosely by DFT, which in a few left the potential's cell as it was.", "The energies of the metals with a U, and of O₂, F₂ and Cl₂, each have a shift that is fitted to measured formation enthalpies.", "In our tests on fluorides of Cr and Co, the method favoured the metal's higher valence by about 0.2 eV per metal atom, which bears on the energy above the hull.", "The formation energy is relative to fcc Ag, Ni's fitted energy, Cr's fitted energy and F₂'s fitted energy.", "Our list of phases has no other structure of this formula, so none was compared.", "In our tests on five chlorides and bromides, the gap in r²SCAN with a U was up to 1.5 eV too narrow. We have tested no fluoride, whose gap may be several eV too narrow.", "r²SCAN+U can choose the wrong magnetic order, or give one to a crystal that really has none."], "caution": "Some of these results are doubtful; see the notes after them.", "structure": {"cell": {"a": 5.212, "c": 10.395}, "sites": [["Ag", "2b", 0, 0, 0], ["Ni", "2c", "1/3", "2/3", 0.25], ["Cr", "2d", "2/3", "1/3", 0.25], ["F", "12i", 0.0134, 0.3723, 0.6485]], "relaxed_in": "r²SCAN+U (U = 2.4 eV on Ni and 1 eV on Cr)", "before_relaxation": {"source": "a calculated one from the Alexandria database", "space_group": "P-31c", "cell": {"a": 5.315, "c": 10.473}, "sites": [["Ag", "2b", 0, 0, 0], ["Ni", "2c", "1/3", "2/3", 0.25], ["Cr", "2d", "2/3", "1/3", 0.25], ["F", "12i", 0.0114, 0.373, 0.6482]]}}, "values": {"formation_energy_eV_per_atom": -2.373, "energy_above_hull_meV_per_atom": 27, "band_gap_eV": 3.02, "gap_is_direct": false, "least_direct_gap_eV": 3.07, "density_g_per_cm3": 4.52, "volume_Å3_per_atom": 13.58, "magnetic_order": "ferrimagnetic", "kind_of_order_is_decided_in_this_method": false, "net_moment_μB_per_formula_unit": 1.0, "dimensions_of_bonding": 3, "is_polar": false, "nearest_neighbours_Å": {"Cr–F": 1.92, "Ni–F": 2.01, "Ag–F": 2.45}, "neighbours": {"Ag": "6 F at 2.45 Å [AgF₆ octahedron, angles 85 to 95°]", "Ni": "6 F at 2.01 Å [NiF₆ octahedron, angles 78 to 95°]", "Cr": "6 F at 1.92 Å [CrF₆ octahedron, angles 82 to 93°]", "F": "1 Cr at 1.92 Å, 1 Ni at 2.01 Å (Cr–F–Ni 100°) and 1 Ag at 2.45 Å"}, "shortest_distances_of_other_pairs_Å": {"Ni–Cr": 3.01, "Ag–Ni": 3.98, "Ag–Cr": 3.98}, "lowest_mixture_of_other_formulas": [{"formula": "Ag2CrF5", "space_group": "C2/c", "share_of_atoms": 0.444, "formation_energy_eV_per_atom": -2.145, "structure_is_from": "Alexandria"}, {"formula": "NiF2", "space_group": "P4_2/mnm", "share_of_atoms": 0.333, "formation_energy_eV_per_atom": -2.309, "structure_is_from": "the Materials Project"}, {"formula": "CrF3", "space_group": "R-3c", "share_of_atoms": 0.222, "formation_energy_eV_per_atom": -3.044, "structure_is_from": "the Materials Project"}], "energy_above_that_mixture_meV_per_atom": 27}, "notes_on_the_results": {"notes": ["The lowest orders that were compared lie within 1 meV per magnetic atom of each other, so in this method the crystal would order only below about 10 K, if at all, unless other pairs of spins couple more strongly.", "Through its 6 F, Ag shares corners with 6 Ni and 6 Cr. Through its 6 F, Ni shares edges with 3 Cr, and corners with 6 Ag. Through its 6 F, Cr shares edges with 3 Ni, and corners with 6 Ag.", "The magnetic order is undecided, since the lowest states are too close to rank with confidence.", "The gap depends on the order: in r²SCAN+U and on the same k-points, another state, with opposed spins and no net moment, has a gap that is 0.16 eV wider.", "Occupations of the d shells' natural orbitals, out of 1 for each spin, with U = 1 eV on Cr and 2.4 eV on Ni: Ni, majority 1.00 × 5 and minority 1.00 × 3, 0.10 × 2; Cr, majority 0.97 × 3, 0.24 × 2 and minority 0.20 × 2, 0.09 × 2, 0.08.", "The band gap is indirect, from M to a point near k = (0.66, −0.33, 0.31). Both edges of the gap belong to the majority spin. The least direct gap within one spin lies at a point near k = (0.65, −0.3, 0.32). Here k is in the reciprocal axes of the conventional cell."]}, "run_times": {"relaxation_and_ground_state": ["The learned potential PET-OMat, first guess at the structure, which DFT may not use (18 atoms): 7 s on 4 vCPUs (Intel Xeon).", "r²SCAN+U single point, 9 runs (18 atoms, spin-polarised): from 13 s to 19 s (both of those: 48 k-points, light settings) on 4 vCPUs (AMD EPYC), summing to 2.4 min.", "r²SCAN+U single point, 11 runs (spin-polarised): from 11 s (18 atoms, 196 k-points) to 41 s (36 atoms, 24 k-points, light settings) on 16 vCPUs, summing to 3.7 min.", "r²SCAN+U relaxation (18 atoms, 48 k-points, spin-polarised, 7 steps): 15 s on 16 vCPUs (AMD EPYC).", "r²SCAN+U single point (18 atoms, 48 k-points, light settings): 16 s on 4 vCPUs (AMD EPYC).", "r²SCAN+U single point with band energies, 3 runs (18 atoms, 196 k-points, spin-polarised): from 14 s (bands at 19 k-points) to 19 s (bands at 38 k-points) on 16 vCPUs (AMD EPYC), summing to 49 s.", "Together these used 88 vCPU-minutes."]}}